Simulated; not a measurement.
{"formula": "BaSr2Zn4", "space_group": "Immm", "property": "Bader charges", "method": {"name": "r²SCAN, with Bader's analysis of the density", "program": "our DFT code", "known_error": "In our tests on over 100 crystals, our DFT code's and VASP's mean charges of an element differed by 0.01 e in the median, and by about 0.3 e at most, in perchlorates, where our DFT code's match a calculation with all the electrons."}, "notes": ["Sites are numbered by element in the order of the structure's list, and are given only where an element's atoms differ by 0.05 e or more.", "A Bader charge is not an oxidation state: in a salt it's usually smaller, and in an alloy it also counts how the atoms share the space.", "Our own script averages the atoms' charges, and gives any maximum of the density on a bond between two like atoms of a non-metal or metalloid to those atoms.", "Electrons between the atoms, as in an electride, count as an atom's unless the density has a maximum there."], "values": {"mean_charges_e": {"Ba": 1.15, "Sr": 1.23, "Zn": -0.9}, "charges_of_unlike_sites_e": {"Zn1": -0.67, "Zn2": -1.13}, "mean_basin_volumes_Å3": {"Ba": 29.4, "Sr": 25.1, "Zn": 32.8}}, "structure": {"cell": {"a": 4.557, "b": 4.603, "c": 20.099}, "sites": [["Ba", "2a", 0, 0, 0], ["Sr", "4j", 0.5, 0, 0.3152], ["Zn", "4i", 0, 0, 0.4329], ["Zn", "4j", 0.5, 0, 0.133]], "relaxed_in": "r²SCAN", "starting_structure": "a calculated one from the Alexandria database"}, "ground_state": {"method": "r²SCAN", "program": "our DFT code", "energy_above_hull_meV_per_atom": 24, "magnetic_order": "none"}, "run_times": {"this_property": ["Our DFT code, r²SCAN single point with Bader charges (7 atoms, 432 k-points): 28 s on 4 vCPUs (AMD EPYC)."]}}